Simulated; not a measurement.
{"formula": "Hf2Pd3Zn", "space_group": "P4mm", "property": "electric field gradients and quadrupole couplings", "method": {"name": "r²SCAN", "program": "our DFT code", "known_error": "In our tests on 74 crystals, 83 quadrupole couplings of various elements lay typically 10% from the measured ones, and within 25% four times in five, though small ones can be far off."}, "notes": ["The gradients are for atoms at rest. Vzz is the tensor's principal value of largest size. A coupling is the size of eQVzz/h, for the isotope's tabulated quadrupole moment Q (Stone, IAEA, INDC(NDS)-0833, 2021). A site's number counts its element's sites in the structure's order.", "Spin–orbit coupling is left out, which can move the gradients at and beside Hf. In our tests it moved some heavy elements' by next to nothing, and Bi's in Bi₂Se₃ by over half."], "caution": "Some of these results are doubtful; see the notes after them.", "values": {"sites": {"Hf1": {"Vzz_1e21_V_per_m2": -1.48, "asymmetry": 0.0, "isotope": "177Hf", "quadrupole_coupling_size_MHz": 120, "highest_NQR_line_MHz": 25.8}, "Hf2": {"Vzz_1e21_V_per_m2": 6.23, "asymmetry": 0.0, "isotope": "177Hf", "quadrupole_coupling_size_MHz": 508, "highest_NQR_line_MHz": 109}, "Pd1": {"Vzz_1e21_V_per_m2": -8.36, "asymmetry": 0.0, "isotope": "105Pd", "quadrupole_coupling_size_MHz": 133, "highest_NQR_line_MHz": 40.0}, "Pd2": {"Vzz_1e21_V_per_m2": -3.22, "asymmetry": 0.0, "isotope": "105Pd", "quadrupole_coupling_size_MHz": 51.4, "highest_NQR_line_MHz": 15.4}, "Pd3": {"Vzz_1e21_V_per_m2": -8.39, "asymmetry": 0.0, "isotope": "105Pd", "quadrupole_coupling_size_MHz": 134, "highest_NQR_line_MHz": 40.2}, "Zn": {"Vzz_1e21_V_per_m2": -2.09, "asymmetry": 0.0, "Vzz_axis": "along c (along its bonds to Hf and Pd)", "isotope": "67Zn", "quadrupole_coupling_size_MHz": 6.16, "highest_NQR_line_MHz": 1.85}}}, "structure": {"cell": {"a": 3.432, "c": 8.539}, "sites": [["Hf", "1a", 0, 0, 0], ["Hf", "1b", 0.5, 0.5, 0.4843], ["Pd", "1a", 0, 0, 0.3314], ["Pd", "1a", 0, 0, 0.6711], ["Pd", "1b", 0.5, 0.5, 0.1435], ["Zn", "1b", 0.5, 0.5, 0.8171]], "relaxed_in": "r²SCAN", "starting_structure": "a calculated one from the Open Quantum Materials Database"}, "ground_state": {"method": "r²SCAN", "program": "our DFT code", "energy_above_hull_meV_per_atom": 0, "magnetic_order": "none"}, "notes_on_the_results": {"notes": ["The gradient at Pd1, Pd2 and Pd3 is what is left of large parts that cancel. In our repeats of gradients over 0.3 × 10²¹ V/m² that passed our other checks, our DFT code's and VASP's sizes differed by over a quarter at 3 of 36 sites of Pd and 12 of 55 of Pt.", "At Hf1, Hf2, Pd1, Pd2 and Pd3, a coarser mesh of k-points may change the gradient by up to a quarter, or by 0.04 × 10²¹ V/m² where it is small."]}, "run_times": {"this_property": ["Our DFT code, r²SCAN single point with electric field gradients (6 atoms, 3,888 k-points): 32 s on 16 vCPUs (AMD EPYC).", "Our DFT code, r²SCAN single point with electric field gradients (6 atoms, 1,960 k-points): 50 s on 4 vCPUs (AMD EPYC).", "Together these used 12 vCPU-minutes."]}}